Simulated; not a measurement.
{"formula": "GaAlO3", "space_group": "R32", "property": "shifts of the vibrations at Γ with pressure", "method": {"name": "harmonic modes at Γ, from force constants by perturbation theory in r²SCAN, in cells with 2% less and more volume, with the shape and atoms relaxed", "program": "The DFT code, with our own scripts for the modes and their slopes", "known_error": "In our tests on 14 insulators without moments, half of 62 measured slopes, all under 10 cm⁻¹ per GPa, were met within 0.4, and nine in ten within 1.1."}, "notes": ["A Grüneisen parameter is −d ln ν/d ln V, and a slope is that times the frequency over the bulk modulus, both at zero pressure and 0 K.", "Polar modes are taken at their transverse frequencies.", "In our tests, two codes' Grüneisen parameters differed by up to 0.15 for lines above 170 cm⁻¹, and mostly by up to 0.4 for those from 90 to 150, and none under 90 was compared.", "The remaining notes are on the crystal's structure and ground state.", "The gap in r²SCAN is typically 20 to 30% too narrow, by our tests."], "structure": {"cell": {"a": 4.876, "c": 13.212}, "sites": [["Ga", "6c", 0, 0, 0.1043], ["Al", "6c", 0, 0, 0.3971], ["O", "9d", 0.3165, 0, 0], ["O", "9e", 0.7055, 0, 0.5]], "relaxed_in": "r²SCAN", "starting_structure": "an ordered model of a disordered alloy, made by putting other elements into a structure from the Materials Project or the Crystallography Open Database and relaxing it with the learned potential PET-OMat"}, "values": {"highest_mode_slope_cm-1_per_GPa": 4.2, "highest_mode_gruneisen_parameter": 1.42, "least_gruneisen_parameter_of_modes_from_50_cm-1": 0.86, "modes": [{"frequency_cm-1": 198, "symmetry": "A2", "allowed_in": "infrared", "gruneisen_parameter": 2.12, "slope_cm-1_per_GPa": 1.7, "kinetic_energy_and_motion": "Ga 50%, Al 27%, O 23%"}, {"frequency_cm-1": 243, "symmetry": "E", "allowed_in": "Raman and infrared", "gruneisen_parameter": 1.52, "slope_cm-1_per_GPa": 1.5, "kinetic_energy_and_motion": "Ga 93%"}, {"frequency_cm-1": 264, "symmetry": "A1", "allowed_in": "Raman", "gruneisen_parameter": 1.28, "slope_cm-1_per_GPa": 1.4, "kinetic_energy_and_motion": "Ga 90%"}, {"frequency_cm-1": 324, "symmetry": "E", "allowed_in": "Raman and infrared", "gruneisen_parameter": 1.74, "slope_cm-1_per_GPa": 2.3, "kinetic_energy_and_motion": "O 50%, Ga 37%; stretches Ga–O"}, {"frequency_cm-1": 351, "symmetry": "E", "allowed_in": "Raman and infrared", "gruneisen_parameter": 0.86, "slope_cm-1_per_GPa": 1.2, "kinetic_energy_and_motion": "O 97%"}, {"frequency_cm-1": 365, "symmetry": "A2", "allowed_in": "infrared", "gruneisen_parameter": 1.55, "slope_cm-1_per_GPa": 2.3, "kinetic_energy_and_motion": "O 52%, Al 48%; stretches Al–O"}, {"frequency_cm-1": 390, "symmetry": "E", "allowed_in": "Raman and infrared", "gruneisen_parameter": 1.45, "slope_cm-1_per_GPa": 2.3, "kinetic_energy_and_motion": "O 49%, Al 48%"}, {"frequency_cm-1": 426, "symmetry": "E", "allowed_in": "Raman and infrared", "gruneisen_parameter": 1.51, "slope_cm-1_per_GPa": 2.6, "kinetic_energy_and_motion": "O 59%, Al 41%"}, {"frequency_cm-1": 480, "symmetry": "E", "allowed_in": "Raman and infrared", "gruneisen_parameter": 1.67, "slope_cm-1_per_GPa": 3.3, "kinetic_energy_and_motion": "O 54%, Al 31%, Ga 15%; stretches Ga–O and Al–O"}, {"frequency_cm-1": 508, "symmetry": "A2", "allowed_in": "infrared", "gruneisen_parameter": 0.97, "slope_cm-1_per_GPa": 2.0, "kinetic_energy_and_motion": "O 99%"}, {"frequency_cm-1": 513, "symmetry": "A1", "allowed_in": "Raman", "gruneisen_parameter": 1.1, "slope_cm-1_per_GPa": 2.3, "kinetic_energy_and_motion": "Al 86%; stretches Al–O"}, {"frequency_cm-1": 534, "symmetry": "E", "allowed_in": "Raman and infrared", "gruneisen_parameter": 1.91, "slope_cm-1_per_GPa": 4.2, "kinetic_energy_and_motion": "O 64%, Al 35%; stretches Al–O"}, {"frequency_cm-1": 560, "symmetry": "A2", "allowed_in": "infrared", "gruneisen_parameter": 1.92, "slope_cm-1_per_GPa": 4.4, "kinetic_energy_and_motion": "O 94%; stretches Al–O and Ga–O"}, {"frequency_cm-1": 583, "symmetry": "A1", "allowed_in": "Raman", "gruneisen_parameter": 1.51, "slope_cm-1_per_GPa": 3.6, "kinetic_energy_and_motion": "O 96%; stretches Ga–O and Al–O"}, {"frequency_cm-1": 601, "symmetry": "E", "allowed_in": "Raman and infrared", "gruneisen_parameter": 1.48, "slope_cm-1_per_GPa": 3.6, "kinetic_energy_and_motion": "O 93%; stretches Al–O and Ga–O"}, {"frequency_cm-1": 674, "symmetry": "A1", "allowed_in": "Raman", "gruneisen_parameter": 1.29, "slope_cm-1_per_GPa": 3.5, "kinetic_energy_and_motion": "O 99%; stretches Al–O and Ga–O"}, {"frequency_cm-1": 717, "symmetry": "E", "allowed_in": "Raman and infrared", "gruneisen_parameter": 1.59, "slope_cm-1_per_GPa": 4.7, "kinetic_energy_and_motion": "O 97%; stretches Ga–O and Al–O"}, {"frequency_cm-1": 727, "symmetry": "A2", "allowed_in": "infrared", "gruneisen_parameter": 1.42, "slope_cm-1_per_GPa": 4.2, "kinetic_energy_and_motion": "O 99%; stretches Ga–O and Al–O"}], "bulk_modulus_GPa": 246, "percent_change_of_axes_for_1_percent_of_volume": {"a": 0.31, "c": 0.37}}, "ground_state": {"method": "r²SCAN", "program": "dft", "energy_above_hull_meV_per_atom": 20, "magnetic_order": "none"}, "notes_on_the_results": {"notes": ["A separate calculation of its harmonic spectrum, by frozen waves, found no imaginary mode at its own wavevectors."]}, "run_times": {"this_property": ["r²SCAN relaxation in a fixed cell, 5 runs (10 atoms, 432 k-points): from 6 s (2 steps) to 11 s (4 steps) on 16 vCPUs (AMD EPYC), summing to 41 s.", "r²SCAN DFPT Γ-point phonons with their ground state, 3 runs (10 atoms, 100 k-points): 10 to 11 s each on 16 vCPUs (AMD EPYC), summing to 32 s.", "Together these used 19 vCPU-minutes."]}}